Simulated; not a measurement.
{"material": "Si₀.₆₂₅Ge₀.₃₇₅/Si₀.₈₇₅Sn₀.₁₂₅ on Si(001)", "family": "junctions of silicon, germanium and tin", "design": {"substrate": "Si", "face": "001", "first": "Si0.625Ge0.375", "second": "Si0.875Sn0.125"}, "junction": "Si₀.₆₂₅Ge₀.₃₇₅/Si₀.₈₇₅Sn₀.₁₂₅ on Si(001)", "substrate": "Si", "face": "001", "method": "VASP. Each layer is strained to the substrate's lattice and relaxed in r²SCAN+rVV10. Its band edges are HSE06's, plus the shift that spin–orbit coupling gives the valence edge in r²SCAN. A superlattice of the two, relaxed in r²SCAN, lines them up. An alloy's conduction edge is the centre of its lowest unfolded valley. Its valence edge comes from the centre of its cell's three top levels, split again by the standard three-band formula, with its parents' calculated splitting under this strain and the cell's own strength of spin–orbit coupling.", "check_against_measurements": {"summary": "Against 19 measured junctions on (001), the barrier for holes missed by 0.10 eV on average, which passed narrowly. Most were measured by only one laboratory each, 17 have pure silicon as one side, and only three differ in tin, by up to 10%. The four barriers for electrons all join silicon to alloys with at most 35% germanium, so those in germanium-rich or tin alloys are unchecked, as are junctions of germanium with its tin alloys, the (110) face and the gaps.", "properties": {"barrier for holes": {"bar": "met", "least_change_taken_as_resolved": "0.2 eV"}, "barrier for electrons": {"bar": "missed, with only four measured junctions against the six needed, though those were 0.05 eV off on average", "least_change_taken_as_resolved": "0.2 eV"}}}, "limits": "The atoms are at rest and the interfaces abrupt. Each layer is taken as coherent and uniform, whether or not it could be grown so. This method's gaps are mostly too small, by up to about 0.3 eV in cubic III–V compounds, 0.5 in cubic II–VI ones and 0.9 in ZnO, so it can close a narrow gap that is really open. Against the centre of the top levels in cells of 256 atoms, in r²SCAN without spin–orbit coupling, an alloy's valence edge was mostly within 0.04 eV, but up to 0.12 too low in alloys of very unlike anions, whose highest, partly localised level lay up to 0.18 above it. The small cell also mixes the valleys, so the conduction edge can lie 0.3 eV above the cell's lowest level, and is then uncertain by about 0.1.", "definition": "A barrier is the step in energy that a carrier meets in passing from the first layer into the second, as the mean of the superlattice's two interfaces. For electrons it is the second layer's conduction edge less the first's, and for holes the first layer's valence edge less the second's.", "barriers_eV": {"HSE06": {"electrons": -0.158, "holes": -0.082}, "HSE06 with spin–orbit coupling": {"electrons": -0.158, "holes": -0.098}}, "alignment_as_calculated": "of type I, with both carriers in the second layer, though its smaller barrier is near enough to zero for the method's error to change the type", "first_layer": {"material": "Si0.625Ge0.375", "cell": "one special quasirandom structure of 32 atoms", "unstrained_a_by_Vegards_law_A": 5.514, "mean_strain_in_plane_percent": -1.49, "strain_along_growth_axis_percent": 0.84, "mean_tensile_stress_in_plane_GPa": -2.4, "mean_bond_lengths_A": {"Ge–Ge": 2.42, "Si–Ge": 2.379, "Si–Si": 2.345}, "band_gap_eV": {"HSE06": 0.906, "HSE06 with spin–orbit coupling": 0.856}, "HSE06_valleys_above_conduction_edge_eV": {"Δ": [0.0, 0.0, 0.19], "X": [0.15, 0.13, 0.27], "L": [0.74, 0.75, 0.74, 0.75], "Γ": [2.08]}, "splitting_of_top_two_valence_bands_from_its_parents_under_this_strain_eV": 0.073, "small_cells_own_highest_level_above_the_valence_edge_eV": -0.003, "structure_before_relaxing": {"cell_A": [[7.682, 0.0, 0.0], [0.0, 7.682, 0.0], [0.0, 0.0, 11.184]], "symbols": ["Si", "Si", "Si", "Si", "Si", "Si", "Si", "Ge", "Si", "Si", "Si", "Si", "Si", "Si", "Ge", "Ge", "Ge", "Si", "Si", "Si", "Ge", "Si", "Ge", "Ge", "Ge", "Ge", "Ge", "Si", "Ge", "Ge", "Si", "Si"], "positions_A": [[0.0, 0.0, 0.699], [1.92, 0.0, 2.097], [1.92, 1.92, 3.495], [0.0, 1.92, 4.893], [0.0, 0.0, 6.291], [1.92, 0.0, 7.689], [1.92, 1.92, 9.087], [0.0, 1.92, 10.485], [0.0, 3.841, 0.699], [1.92, 3.841, 2.097], [1.92, 5.762, 3.495], [0.0, 5.762, 4.893], [0.0, 3.841, 6.291], [1.92, 3.841, 7.689], [1.92, 5.762, 9.087], [0.0, 5.762, 10.485], [3.841, 0.0, 0.699], [5.762, 0.0, 2.097], [5.762, 1.92, 3.495], [3.841, 1.92, 4.893], [3.841, 0.0, 6.291], [5.762, 0.0, 7.689], [5.762, 1.92, 9.087], [3.841, 1.92, 10.485], [3.841, 3.841, 0.699], [5.762, 3.841, 2.097], [5.762, 5.762, 3.495], [3.841, 5.762, 4.893], [3.841, 3.841, 6.291], [5.762, 3.841, 7.689], [5.762, 5.762, 9.087], [3.841, 5.762, 10.485]]}, "structure_after_relaxing": {"cell_A": [[7.682, 0.0, 0.0], [0.0, 7.682, 0.0], [0.0, 0.0, 11.121]], "symbols": ["Si", "Si", "Si", "Si", "Si", "Si", "Si", "Ge", "Si", "Si", "Si", "Si", "Si", "Si", "Ge", "Ge", "Ge", "Si", "Si", "Si", "Ge", "Si", "Ge", "Ge", "Ge", "Ge", "Ge", "Si", "Ge", "Ge", "Si", "Si"], "positions_A": [[0.009, 0.004, 0.747], [1.897, -0.006, 2.121], [1.91, 1.916, 3.475], [0.004, 1.912, 4.871], [0.007, -0.002, 6.251], [1.895, 0.022, 7.629], [1.903, 1.916, 8.988], [0.039, 1.915, 10.455], [0.029, 3.839, 0.722], [1.897, 3.848, 2.121], [1.906, 5.766, 3.481], [0.036, 5.767, 4.891], [0.026, 3.84, 6.225], [1.894, 3.817, 7.628], [1.93, 5.765, 9.01], [-0.017, 5.769, 10.461], [3.835, -0.021, 0.726], [5.787, 0.024, 2.102], [5.772, 1.896, 3.501], [3.838, 1.91, 4.82], [3.834, 0.003, 6.246], [5.786, -0.028, 7.626], [5.778, 1.896, 9.016], [3.804, 1.914, 10.397], [3.811, 3.865, 0.697], [5.786, 3.815, 2.1], [5.775, 5.787, 3.508], [3.806, 5.769, 4.841], [3.811, 3.836, 6.216], [5.786, 3.872, 7.624], [5.753, 5.787, 9.038], [3.857, 5.772, 10.404]]}}, "second_layer": {"material": "Si0.875Sn0.125", "cell": "one special quasirandom structure of 32 atoms", "unstrained_a_by_Vegards_law_A": 5.569, "mean_strain_in_plane_percent": -2.46, "strain_along_growth_axis_percent": 1.78, "mean_tensile_stress_in_plane_GPa": -4.2, "mean_bond_lengths_A": {"Si–Si": 2.349, "Si–Sn": 2.513, "Sn–Sn": 2.675}, "band_gap_eV": {"HSE06": 0.666, "HSE06 with spin–orbit coupling": 0.6}, "HSE06_valleys_above_conduction_edge_eV": {"Δ": [0.0, 0.0, 0.3], "X": [0.06, 0.08, 0.33], "L": [0.98, 0.96, 0.97, 0.95], "Γ": [1.91]}, "splitting_of_top_two_valence_bands_from_its_parents_under_this_strain_eV": 0.103, "small_cells_own_highest_level_above_the_valence_edge_eV": 0.074, "structure_before_relaxing": {"cell_A": [[7.682, 0.0, 0.0], [0.0, 7.682, 0.0], [0.0, 0.0, 11.402]], "symbols": ["Si", "Si", "Si", "Si", "Si", "Si", "Si", "Si", "Si", "Si", "Si", "Si", "Si", "Si", "Si", "Si", "Si", "Si", "Si", "Sn", "Si", "Sn", "Si", "Sn", "Si", "Si", "Si", "Si", "Si", "Si", "Sn", "Si"], "positions_A": [[0.0, 0.0, 0.713], [1.92, 0.0, 2.138], [1.92, 1.92, 3.563], [0.0, 1.92, 4.988], [0.0, 0.0, 6.414], [1.92, 0.0, 7.839], [1.92, 1.92, 9.264], [0.0, 1.92, 10.689], [0.0, 3.841, 0.713], [1.92, 3.841, 2.138], [1.92, 5.762, 3.563], [0.0, 5.762, 4.988], [0.0, 3.841, 6.414], [1.92, 3.841, 7.839], [1.92, 5.762, 9.264], [0.0, 5.762, 10.689], [3.841, 0.0, 0.713], [5.762, 0.0, 2.138], [5.762, 1.92, 3.563], [3.841, 1.92, 4.988], [3.841, 0.0, 6.414], [5.762, 0.0, 7.839], [5.762, 1.92, 9.264], [3.841, 1.92, 10.689], [3.841, 3.841, 0.713], [5.762, 3.841, 2.138], [5.762, 5.762, 3.563], [3.841, 5.762, 4.988], [3.841, 3.841, 6.414], [5.762, 3.841, 7.839], [5.762, 5.762, 9.264], [3.841, 5.762, 10.689]]}, "structure_after_relaxing": {"cell_A": [[7.682, 0.0, 0.0], [0.0, 7.682, 0.0], [0.0, 0.0, 11.337]], "symbols": ["Si", "Si", "Si", "Si", "Si", "Si", "Si", "Si", "Si", "Si", "Si", "Si", "Si", "Si", "Si", "Si", "Si", "Si", "Si", "Sn", "Si", "Sn", "Si", "Sn", "Si", "Si", "Si", "Si", "Si", "Si", "Sn", "Si"], "positions_A": [[0.022, 0.008, 0.709], [1.881, -0.017, 2.157], [1.805, 1.936, 3.423], [0.037, 1.94, 4.902], [0.134, -0.009, 6.211], [1.866, -0.045, 7.789], [1.812, 1.916, 9.1], [0.033, 1.945, 10.637], [0.04, 3.846, 0.728], [1.882, 3.853, 2.15], [1.901, 5.735, 3.541], [0.022, 5.739, 4.922], [0.03, 3.849, 6.32], [1.886, 3.876, 7.799], [1.89, 5.758, 9.248], [0.132, 5.757, 10.758], [3.821, -0.079, 0.844], [5.802, -0.039, 2.128], [5.877, 1.918, 3.444], [3.81, 1.935, 4.911], [3.69, -0.117, 6.35], [5.795, 0.062, 7.685], [5.891, 2.046, 9.193], [3.829, 1.938, 10.638], [3.808, 3.926, 0.863], [5.803, 3.876, 2.128], [5.782, 5.758, 3.57], [3.819, 5.726, 4.937], [3.827, 3.931, 6.459], [5.81, 3.798, 7.696], [5.758, 5.665, 9.367], [3.687, 5.753, 10.778]]}}, "superlattice_before_relaxing": {"cell_A": [[7.682, 0.0, 0.0], [0.0, 7.682, 0.0], [0.0, 0.0, 33.686]], "symbols": ["Si", "Si", "Si", "Si", "Si", "Si", "Si", "Ge", "Si", "Si", "Si", "Si", "Si", "Si", "Ge", "Ge", "Ge", "Si", "Si", "Si", "Ge", "Si", "Ge", "Ge", "Ge", "Ge", "Ge", "Si", "Ge", "Ge", "Si", "Si", "Si", "Si", "Si", "Si", "Si", "Si", "Si", "Si", "Ge", "Si", "Si", "Si", "Ge", "Ge", "Ge", "Si", "Si", "Si", "Si", "Si", "Si", "Si", "Si", "Si", "Si", "Si", "Si", "Si", "Si", "Si", "Si", "Si", "Si", "Si", "Si", "Sn", "Si", "Sn", "Si", "Sn", "Si", "Si", "Si", "Si", "Si", "Si", "Sn", "Si", "Si", "Si", "Si", "Si", "Si", "Si", "Si", "Si", "Si", "Si", "Si", "Sn", "Si", "Si", "Si", "Si"], "positions_A": [[0.009, 0.004, 0.747], [1.897, 7.676, 2.121], [1.91, 1.916, 3.475], [0.004, 1.912, 4.871], [0.007, 7.68, 6.251], [1.895, 0.022, 7.629], [1.903, 1.916, 8.988], [0.039, 1.915, 10.455], [0.029, 3.839, 0.722], [1.897, 3.848, 2.121], [1.906, 5.766, 3.481], [0.036, 5.767, 4.891], [0.026, 3.84, 6.225], [1.894, 3.817, 7.628], [1.93, 5.765, 9.01], [7.665, 5.769, 10.461], [3.835, 7.661, 0.726], [5.787, 0.024, 2.102], [5.772, 1.896, 3.501], [3.838, 1.91, 4.82], [3.834, 0.003, 6.246], [5.786, 7.654, 7.626], [5.778, 1.896, 9.016], [3.804, 1.914, 10.397], [3.811, 3.865, 0.697], [5.786, 3.815, 2.1], [5.775, 5.787, 3.508], [3.806, 5.769, 4.841], [3.811, 3.836, 6.216], [5.786, 3.872, 7.624], [5.753, 5.787, 9.038], [3.857, 5.772, 10.404], [0.009, 0.004, 11.868], [1.897, 7.676, 13.242], [1.91, 1.916, 14.596], [0.004, 1.912, 15.992], [0.029, 3.839, 11.843], [1.897, 3.848, 13.242], [1.906, 5.766, 14.602], [0.036, 5.767, 16.012], [3.835, 7.661, 11.847], [5.787, 0.024, 13.222], [5.772, 1.896, 14.622], [3.838, 1.91, 15.941], [3.811, 3.865, 11.818], [5.786, 3.815, 13.221], [5.775, 5.787, 14.629], [3.806, 5.769, 15.962], [0.022, 0.008, 17.39], [1.881, 7.665, 18.839], [1.805, 1.936, 20.105], [0.037, 1.94, 21.584], [0.134, 7.673, 22.893], [1.866, 7.637, 24.471], [1.812, 1.916, 25.781], [0.033, 1.945, 27.318], [0.04, 3.846, 17.409], [1.882, 3.853, 18.832], [1.901, 5.735, 20.222], [0.022, 5.739, 21.604], [0.03, 3.849, 23.002], [1.886, 3.876, 24.481], [1.89, 5.758, 25.929], [0.132, 5.757, 27.44], [3.821, 7.603, 17.525], [5.802, 7.643, 18.81], [5.877, 1.918, 20.126], [3.81, 1.935, 21.593], [3.69, 7.565, 23.032], [5.795, 0.062, 24.366], [5.891, 2.046, 25.874], [3.829, 1.938, 27.319], [3.808, 3.926, 17.544], [5.803, 3.876, 18.809], [5.782, 5.758, 20.252], [3.819, 5.726, 21.618], [3.827, 3.931, 23.14], [5.81, 3.798, 24.377], [5.758, 5.665, 26.048], [3.687, 5.753, 27.46], [0.022, 0.008, 28.727], [1.881, 7.665, 30.175], [1.805, 1.936, 31.441], [0.037, 1.94, 32.92], [0.04, 3.846, 28.746], [1.882, 3.853, 30.168], [1.901, 5.735, 31.559], [0.022, 5.739, 32.94], [3.821, 7.603, 28.862], [5.802, 7.643, 30.146], [5.877, 1.918, 31.462], [3.81, 1.935, 32.93], [3.808, 3.926, 28.881], [5.803, 3.876, 30.146], [5.782, 5.758, 31.588], [3.819, 5.726, 32.955]]}, "superlattice_after_relaxing": {"cell_A": [[7.682, 0.0, 0.0], [0.0, 7.682, 0.0], [0.0, 0.0, 33.686]], "symbols": ["Si", "Si", "Si", "Si", "Si", "Si", "Si", "Ge", "Si", "Si", "Si", "Si", "Si", "Si", "Ge", "Ge", "Ge", "Si", "Si", "Si", "Ge", "Si", "Ge", "Ge", "Ge", "Ge", "Ge", "Si", "Ge", "Ge", "Si", "Si", "Si", "Si", "Si", "Si", "Si", "Si", "Si", "Si", "Ge", "Si", "Si", "Si", "Ge", "Ge", "Ge", "Si", "Si", "Si", "Si", "Si", "Si", "Si", "Si", "Si", "Si", "Si", "Si", "Si", "Si", "Si", "Si", "Si", "Si", "Si", "Si", "Sn", "Si", "Sn", "Si", "Sn", "Si", "Si", "Si", "Si", "Si", "Si", "Sn", "Si", "Si", "Si", "Si", "Si", "Si", "Si", "Si", "Si", "Si", "Si", "Si", "Sn", "Si", "Si", "Si", "Si"], "positions_A": [[-0.013, 0.012, 0.668], [1.865, 7.671, 2.094], [1.901, 1.916, 3.454], [0.001, 1.913, 4.868], [0.007, 7.691, 6.272], [1.897, 0.026, 7.648], [1.905, 1.916, 9.015], [0.043, 1.914, 10.495], [0.019, 3.836, 0.638], [1.863, 3.857, 2.101], [1.87, 5.77, 3.477], [0.043, 5.768, 4.936], [0.028, 3.831, 6.246], [1.897, 3.813, 7.647], [1.93, 5.764, 9.033], [7.666, 5.768, 10.501], [3.849, 7.571, 0.777], [5.811, 0.001, 2.107], [5.775, 1.9, 3.48], [3.835, 1.911, 4.805], [3.831, 0.003, 6.245], [5.782, 7.656, 7.644], [5.777, 1.895, 9.045], [3.801, 1.913, 10.427], [3.811, 3.957, 0.741], [5.811, 3.841, 2.093], [5.808, 5.787, 3.537], [3.798, 5.77, 4.824], [3.805, 3.837, 6.214], [5.781, 3.87, 7.641], [5.753, 5.787, 9.064], [3.856, 5.77, 10.437], [0.016, 0.003, 11.921], [1.909, 7.673, 13.307], [1.921, 1.917, 14.669], [0.002, 1.906, 16.053], [0.032, 3.837, 11.897], [1.908, 3.845, 13.299], [1.928, 5.758, 14.672], [0.016, 5.765, 16.021], [3.829, 7.663, 11.881], [5.777, 0.03, 13.26], [5.765, 1.884, 14.685], [3.844, 1.906, 16.046], [3.81, 3.86, 11.854], [5.778, 3.804, 13.272], [5.756, 5.792, 14.658], [3.829, 5.765, 16.065], [0.008, -0.036, 17.409], [1.909, 7.648, 18.789], [1.808, 1.948, 20.025], [0.06, 1.942, 21.547], [0.146, 7.663, 22.848], [1.866, 7.634, 24.445], [1.812, 1.917, 25.756], [0.038, 1.954, 27.298], [-0.014, 3.864, 17.377], [1.908, 3.862, 18.715], [1.937, 5.716, 20.162], [0.031, 5.73, 21.534], [0.038, 3.854, 22.964], [1.886, 3.878, 24.456], [1.894, 5.758, 25.908], [0.14, 5.753, 27.422], [3.842, 7.68, 17.441], [5.784, 7.656, 18.799], [5.883, 1.914, 20.125], [3.794, 1.938, 21.555], [3.687, 7.568, 23.003], [5.802, 0.062, 24.336], [5.892, 2.05, 25.854], [3.825, 1.947, 27.308], [3.861, 3.832, 17.409], [5.783, 3.852, 18.794], [5.755, 5.752, 20.215], [3.818, 5.718, 21.603], [3.827, 3.924, 23.119], [5.815, 3.799, 24.349], [5.756, 5.662, 26.033], [3.68, 5.748, 27.454], [0.023, 0.013, 28.697], [1.868, 7.679, 30.16], [1.792, 1.905, 31.495], [-0.018, 1.915, 32.945], [0.058, 3.849, 28.745], [1.87, 3.855, 30.229], [1.88, 5.787, 31.587], [-0.005, 5.774, 32.99], [3.815, 7.606, 28.85], [5.809, 7.645, 30.116], [5.885, 1.925, 31.417], [3.856, 1.912, 32.914], [3.785, 3.928, 28.896], [5.809, 3.888, 30.12], [5.798, 5.767, 31.567], [3.84, 5.778, 32.916]]}, "run_times": ["r²SCAN+rVV10 relaxation of a strained layer in VASP, 2 runs (32 atoms): 1,399 to 1,501 s each on 16 vCPUs (AMD EPYC, Intel Xeon).", "r²SCAN and HSE06 levels of a strained layer in VASP, 2 runs (32 atoms): 790 to 1,446 s each on 16 vCPUs (AMD EPYC).", "r²SCAN levels of a strained layer, without and with spin–orbit coupling, in VASP, 2 runs (32 atoms): 375 to 461 s each on 16 vCPUs (AMD EPYC, Intel Xeon).", "r²SCAN relaxation of the superlattice in VASP (96 atoms): 1,566 s on 60 vCPUs (AMD EPYC)."]}